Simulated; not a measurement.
{"formula": "CrB2O6", "space_group": "Ibam", "property": "effective masses", "method": {"name": "r²SCAN without spin–orbit coupling or phonons, as the bare bands' conductivity masses, averaged over each edge's carriers at 300 K", "program": "The DFT code and BoltzTraP2 26.3.1"}, "notes": ["A carrier's mass is the harmonic mean over directions.", "The distance to the next band is the least at one k-point, among the states within 0.1 eV of the edge.", "Coordinates of k are in the reciprocal axes of the conventional cell.", "The remaining notes are on the crystal's structure and ground state.", "The gap in r²SCAN is typically 20 to 30% too narrow, by our tests."], "caution": "Some of these results are doubtful; see the notes after them.", "structure": {"cell": {"a": 4.385, "b": 10.052, "c": 8.653}, "sites": [["Cr", "4a", 0, 0, 0.25], ["B", "8j", 0.1337, 0.1857, 0], ["O", "8j", 0.1833, 0.7979, 0], ["O", "16k", 0.2172, 0.0936, 0.139]], "relaxed_in": "r²SCAN", "starting_structure": "a calculated one from the Alexandria database"}, "values": {"electron_mass_mₑ": 5.9, "electron_masses_by_direction_mₑ": {"along c": 3.0, "along a": 6.5, "along b": 43}, "electron_density_of_states_mass_mₑ": 7.0, "effective_density_of_conduction_states_at_300_K_per_cm3": 4.7e+20, "conduction_bottom_at": "zone-boundary point k = (0, 1, 0)", "distance_to_the_next_conduction_band_eV": 0.01, "hole_mass_mₑ": 3.6, "hole_masses_by_direction_mₑ": {"along c": 1.4, "along b": 11, "along a": 26}, "hole_density_of_states_mass_mₑ": 6.9, "effective_density_of_valence_states_at_300_K_per_cm3": 4.6e+20, "valence_top_at": "zone-boundary point k = (0, 1, 0)", "distance_to_the_next_valence_band_eV": 0.07}, "ground_state": {"method": "r²SCAN", "program": "dft", "energy_above_hull_meV_per_atom": 86, "magnetic_order": "none"}, "notes_on_the_results": {"on_the_method": {"known_error": "We have no test on bands as narrow as its electrons' and holes', whose masses depend strongly on the functional, and whose real carriers often hop as small polarons."}}, "run_times": {"this_property": ["r²SCAN single point with band energies, 5 runs (18 atoms, 72 k-points): from 6 s (bands at 54 k-points) to 22 s (bands at 320 k-points) on 16 vCPUs (AMD EPYC), summing to 64 s.", "BoltzTraP2, band interpolation and Boltzmann transport (18 atoms, 7 bands, 560 irreducible k-points): 8 s on 4 vCPUs (AMD EPYC).", "Together these used 18 vCPU-minutes."]}}